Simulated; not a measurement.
{"formula": "SnReF6", "space_group": "Fm-3m", "property": "altermagnetism and spin splitting", "method": {"name": "r²SCAN", "program": "dft", "known_error": "Its classing of a given order agreed with a second analysis for all 137 antiferromagnets in our tests, so it is as sure as the calculated order and structure."}, "notes": ["In the calculated order, spins are opposed in half of the Re–Re pairs at 6.14 Å and in all at 8.68 Å. The real crystal's pattern can be another.", "The values leave out spin–orbit coupling.", "The remaining notes are on the crystal's structure and ground state.", "With spin–orbit coupling a gap in r²SCAN is usually too narrow, so it needn't be nearer the real one than the gap without.", "The magnetic orders were compared without spin–orbit coupling, which is strong on Re, and can change which is lowest.", "r²SCAN can choose the wrong magnetic order, or give one to a crystal that really has none."], "caution": "The crystal's structure or ground state is in some doubt; see the notes after the results.", "values": {"is_altermagnet": false, "largest_spin_moment_within_a_sphere_μB": 1.5}, "structure": {"cell": {"a": 8.679}, "sites": [["Sn", "4a", 0, 0, 0], ["Re", "4b", 0.5, 0.5, 0.5], ["F", "24e", 0.2739, 0, 0]], "relaxed_in": "r²SCAN", "starting_structure": "a calculated one, made by putting other elements into a structure from the Materials Project or the Crystallography Open Database and relaxing it with the learned potential PET-OMat"}, "ground_state": {"method": "r²SCAN", "program": "dft", "energy_above_hull_meV_per_atom": 68, "magnetic_order": "antiferromagnetic"}, "notes_on_the_results": {"notes": ["It isn't an altermagnet, since a translation takes one spin's atoms to the other's, which makes the two spins' bands the same at every k-point. None of the orders that were searched is one.", "The remaining notes are on the crystal's structure and ground state.", "Another structure of this formula, one built by analogy with a form of MnSnF₆, in space group R-3, lies 14 meV per atom below the crystal.", "Without a U, the gap in r²SCAN of a compound with moments on an open d shell can be several times too narrow."]}}